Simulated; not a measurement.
{"material": "amorphous B₂O₃ on monolayer MoSe₂", "family": "amorphous insulators on monolayer channels", "design": {"channel": "MoSe2", "host": "B", "guest": null, "share": 0.2, "nitrogen": 0}, "what": "one periodic stack of amorphous B₂O₃ and monolayer MoSe₂, with two interfaces", "formula": "Mo12B62H8O97Se24", "method": "A stack is periodic, with one perfect trigonal prismatic sheet of 12 formula units between the two faces of a film of the insulator. The film was melted and quenched alone by the learned potential PET-MAD, with every mass set to 25 u, and four hydrogens on each face, which extra anions balance (two H₂O in an oxide). Restraints kept it within 21 Å, the anions apart, and each hydrogen on an anion near its face. That potential, with D3's dispersion, laid the sheet on the film and set the stack's height. Then r²SCAN+rVV10 relaxed its atoms for up to about eight steps at Γ, and r²SCAN at one other k-point lined up the sheet and the film's middle by the potentials at their atoms. The insulator's edges are medians over 6 cells of the glass alone, which PET-MAD quenched and r²SCAN relaxed. They are from PBE0 with 1/ε∞ of exact exchange, in one snapshot of PET-MAD's zero-point and 300 K vibrations. The sheet is cut from the 2H crystal, as r²SCAN+rVV10 relaxes that. Its edges are the free sheet's in HSE06, each moved as spin–orbit coupling moves r²SCAN's. The code is our DFT code, but for the crystal, the spin–orbit shifts and the glass's ε∞, which are VASP's.", "check_against_measurements": {"summary": "This method failed its check, against 20 barriers for holes by photoemission on MoS₂ and WS₂ of one or more layers. A change of insulator was 1.31 eV off (root mean square), where 0.5 was allowed and predicting no change gives 1.28. The values were 1.0 eV off, and the worst, one each of TiO₂ and ZnO, 2.5 eV. Three changes of channel on silica were 0.95 eV off, against 0.57. Six conduction edges by internal photoemission were from 0.4 eV too low to 1.4 eV too high. These figures are from before hydrogen was tethered to the anions in the melt. The channel's gap, which the barrier for electrons subtracts, is unchecked, as are the density, the permittivity and the bonds.", "properties": {}}, "caveats": ["The barriers rest on the dipoles of the film's faces, which the potential and the assumed amount of hydrogen set, and the standard errors leave that out. The potential feels no long-range field, and nothing keeps a film unpolarised. So a stack's barriers are for the film's middle, between faces whose own can differ by 2 eV. An insulator that is grown on a sheet may meet it quite differently, and its screening of the sheet's gap isn't included.", "A stack has a gap if r²SCAN gives it over 0.3 eV at its one k-point. The others are averaged in, and the mean is unsound if they are the majority.", "By our own rule, a cell is partly crystallised if its cations' strongest Bragg peak is over half a perfect crystal's. Glassy ones have 0.15 to 0.4 of it, and some lie between.", "The hybrid's gaps of these glasses can miss those of real films by about 2 eV either way. Silica's is 9.9 eV against a measured 8.9 (Afanas'ev and Stesmans, 2000).", "The quick quench leaves defects in some films, such as molecules of water, or silicon with under four anions."], "this_stack": {"electron_barrier_ev": 3.246, "hole_barrier_ev": 5.339, "r2scan_gap_at_one_k_point_ev": 2.005}, "mean_of_all_stacks": {"electron_barrier_ev": 3.11, "hole_barrier_ev": 5.475, "percent_with_a_gap": 100.0}, "partly_crystallised": false, "strongest_bragg_peak_of_the_cations": 0.123, "closest_pair_across_without_hydrogen": {"atoms": "Se–O", "angstrom": 3.22}, "hydrogens_on_no_anion": 0, "oxygens_with_two_or_more_hydrogens": 0, "quench_ps": 15.0, "structure_from_learned_potential": {"lattice_angstrom": [[11.46, 0.0, 0.0], [-5.73, 9.924, 0.0], [0.0, 0.0, 28.429]], "sites_fractional": [["Mo", 0.1641, 0.6665, 0.0495], ["Se", 0.8307, 0.3336, 0.9912], ["Se", 0.8309, 0.333, 0.1076], ["Mo", 0.3324, 0.0005, 0.0502], ["Se", 0.9967, 0.6662, 0.9917], ["Se", 0.9973, 0.6656, 0.1082], ["Mo", 0.1639, 0.1673, 0.0504], ["Se", 0.8307, 0.8325, 0.9915], ["Se", 0.829, 0.8329, 0.1076], ["Mo", 0.3305, 0.4998, 0.0492], ["Se", 0.9981, 0.1662, 0.9912], ["Se", 0.9961, 0.1665, 0.1079], ["Mo", 0.4974, 0.8329, 0.0487], ["Se", 0.164, 0.5004, 0.991], ["Se", 0.1638, 0.4997, 0.1075], ["Mo", 0.4971, 0.3331, 0.0502], ["Se", 0.1639, 0.9993, 0.9934], ["Se", 0.1641, 0.9996, 0.1083], ["Mo", 0.6629, 0.6661, 0.0493], ["Se", 0.3303, 0.3321, 0.9916], ["Se", 0.3304, 0.3344, 0.1084], ["Mo", 0.8307, 0.0, 0.0492], ["Se", 0.497, 0.6659, 0.9905], ["Se", 0.4964, 0.6663, 0.1069], ["Mo", 0.6642, 0.1668, 0.0493], ["Se", 0.3307, 0.8342, 0.9911], ["Se", 0.3316, 0.8323, 0.1074], ["Mo", 0.8304, 0.4995, 0.0498], ["Se", 0.4973, 0.1672, 0.9918], ["Se", 0.4989, 0.1672, 0.108], ["Mo", 0.9961, 0.8318, 0.0502], ["Se", 0.6631, 0.4985, 0.9917], ["Se", 0.6642, 0.501, 0.108], ["Mo", 0.9973, 0.333, 0.0494], ["Se", 0.6645, 0.0004, 0.9906], ["Se", 0.6638, 0.9992, 0.1067], ["O", 0.1782, 0.092, 0.58], ["O", 0.3621, 0.9637, 0.8114], ["O", 0.9086, 0.2133, 0.6055], ["O", 0.0889, 0.3659, 0.7722], ["B", 0.631, 0.2528, 0.6383], ["O", 0.6164, 0.3529, 0.2275], ["O", 0.8642, 0.1953, 0.7577], ["O", 0.788, 0.0548, 0.5445], ["B", 0.887, 0.7669, 0.8808], ["O", 0.0006, 0.856, 0.3479], ["O", 0.8643, 0.9569, 0.341], ["O", 0.3288, 0.279, 0.6253], ["B", 0.8378, 0.1812, 0.5637], ["B", 0.953, 0.3231, 0.7738], ["O", 0.7683, 0.4432, 0.5301], ["O", 0.3904, 0.71, 0.2249], ["B", 0.7152, 0.9111, 0.7316], ["O", 0.645, 0.7752, 0.361], ["B", 0.6297, 0.4151, 0.4405], ["B", 0.1106, 0.5344, 0.2588], ["B", 0.1157, 0.8473, 0.3472], ["B", 0.1418, 0.4148, 0.3839], ["B", 0.7411, 0.8091, 0.8296], ["B", 0.2021, 0.1993, 0.7406], ["B", 0.2725, 0.2255, 0.5828], ["O", 0.3107, 0.5161, 0.799], ["B", 0.9616, 0.0738, 0.7133], ["O", 0.3047, 0.8056, 0.711], ["O", 0.309, 0.6571, 0.6556], ["B", 0.353, 0.4675, 0.3468], ["O", 0.3102, 0.3147, 0.5464], ["O", 0.615, 0.5551, 0.7411], ["B", 0.5016, 0.019, 0.6632], ["O", 0.0877, 0.0589, 0.2266], ["O", 0.8629, 0.8435, 0.2275], ["O", 0.1534, 0.5505, 0.5939], ["O", 0.7788, 0.2848, 0.3811], ["O", 0.3479, 0.3522, 0.362], ["O", 0.3238, 0.8796, 0.2276], ["O", 0.7839, 0.8464, 0.5444], ["B", 0.4493, 0.9888, 0.2265], ["O", 0.5636, 0.2993, 0.8045], ["O", 0.1077, 0.7286, 0.3336], ["B", 0.452, 0.754, 0.4522], ["O", 0.2266, 0.6255, 0.5158], ["O", 0.7878, 0.0502, 0.2212], ["B", 0.4288, 0.3143, 0.3847], ["B", 0.55, 0.7092, 0.3278], ["O", 0.0033, 0.8802, 0.5574], ["B", 0.9832, 0.9607, 0.3333], ["B", 0.4103, 0.618, 0.8252], ["O", 0.8544, 0.9845, 0.6131], ["O", 0.4899, 0.5932, 0.8539], ["O", 0.6761, 0.8807, 0.8283], ["O", 0.1413, 0.4402, 0.2442], ["B", 0.2939, 0.7471, 0.2292], ["O", 0.467, 0.1157, 0.2296], ["O", 0.6145, 0.3509, 0.7239], ["B", 0.7449, 0.8155, 0.2219], ["O", 0.5113, 0.4319, 0.6719], ["B", 0.5505, 0.8639, 0.8333], ["B", 0.8063, 0.96, 0.5674], ["B", 0.6585, 0.6833, 0.7547], ["O", 0.1839, 0.4134, 0.429], ["O", 0.3238, 0.2738, 0.7431], ["B", 0.2761, 0.0625, 0.3863], ["O", 0.4676, 0.5731, 0.3291], ["O", 0.7065, 0.2082, 0.2244], ["O", 0.8319, 0.841, 0.8654], ["O", 0.5467, 0.9724, 0.8507], ["O", 0.6832, 0.5242, 0.4705], ["O", 0.2897, 0.2458, 0.4654], ["O", 0.0074, 0.356, 0.3764], ["O", 0.2335, 0.9464, 0.7457], ["O", 0.612, 0.0989, 0.4256], ["O", 0.5256, 0.2656, 0.6244], ["B", 0.8615, 0.4052, 0.536], ["B", 0.9109, 0.1128, 0.6312], ["O", 0.3951, 0.181, 0.3813], ["B", 0.3129, 0.3391, 0.4998], ["O", 0.3496, 0.4678, 0.487], ["O", 0.5148, 0.8642, 0.4248], ["O", 0.1312, 0.5402, 0.827], ["O", 0.3746, 0.6321, 0.4303], ["O", 0.1112, 0.042, 0.4986], ["O", 0.2171, 0.2805, 0.2655], ["O", 0.0026, 0.1973, 0.2637], ["O", 0.1911, 0.0396, 0.4239], ["O", 0.4346, 0.7475, 0.8223], ["B", 0.1997, 0.1106, 0.4633], ["B", 0.5748, 0.4448, 0.7135], ["O", 0.4463, 0.0834, 0.8844], ["B", 0.8723, 0.7988, 0.5427], ["O", 0.9387, 0.5197, 0.3681], ["O", 0.3883, 0.6859, 0.5772], ["O", 0.9071, 0.3906, 0.8017], ["O", 0.4605, 0.7639, 0.5002], ["B", 0.8295, 0.5309, 0.8702], ["O", 0.4137, 0.0377, 0.6907], ["O", 0.5588, 0.9712, 0.2223], ["O", 0.9574, 0.5626, 0.8591], ["O", 0.7257, 0.4026, 0.8655], ["B", 0.9078, 0.3873, 0.3753], ["O", 0.5019, 0.364, 0.8737], ["B", 0.6849, 0.2335, 0.4161], ["B", 0.6142, 0.2824, 0.7632], ["B", 0.1233, 0.5544, 0.5473], ["O", 0.1628, 0.6545, 0.2347], ["O", 0.9739, 0.145, 0.6735], ["B", 0.3596, 0.6897, 0.5308], ["O", 0.8491, 0.9568, 0.7254], ["O", 0.9397, 0.4244, 0.7023], ["O", 0.6308, 0.7732, 0.7321], ["B", 0.178, 0.4757, 0.7982], ["B", 0.7457, 0.9085, 0.3643], ["B", 0.0248, 0.5926, 0.3323], ["O", 0.6632, 0.9959, 0.7369], ["B", 0.4564, 0.3264, 0.6413], ["B", 0.0981, 0.1466, 0.2721], ["O", 0.6638, 0.3179, 0.4443], ["O", 0.6499, 0.1858, 0.759], ["O", 0.8341, 0.6727, 0.5285], ["B", 0.4476, 0.0051, 0.8489], ["B", 0.3189, 0.9308, 0.7164], ["B", 0.7629, 0.5482, 0.5093], ["O", 0.1962, 0.0639, 0.8825], ["B", 0.2434, 0.9435, 0.7932], ["O", 0.2413, 0.9555, 0.3566], ["O", 0.4749, 0.8919, 0.6521], ["O", 0.0866, 0.0678, 0.311], ["O", 0.5399, 0.4104, 0.4077], ["B", 0.9967, 0.4964, 0.8288], ["O", 0.029, 0.5146, 0.296], ["O", 0.5449, 0.7838, 0.2902], ["B", 0.1159, 0.9372, 0.8649], ["O", 0.9959, 0.4949, 0.531], ["O", 0.2335, 0.4698, 0.3479], ["B", 0.7274, 0.1292, 0.7515], ["O", 0.6158, 0.7593, 0.2145], ["B", 0.6893, 0.0803, 0.2227], ["B", 0.2849, 0.6285, 0.609], ["B", 0.5148, 0.7576, 0.2438], ["O", 0.1321, 0.9128, 0.8194], ["O", 0.7614, 0.3644, 0.6398], ["O", 0.7294, 0.9995, 0.3903], ["O", 0.7328, 0.7208, 0.7958], ["B", 0.0991, 0.0069, 0.545], ["B", 0.1224, 0.3189, 0.2579], ["B", 0.5983, 0.3546, 0.8477], ["B", 0.5966, 0.2263, 0.2274], ["B", 0.6202, 0.9877, 0.4143], ["O", 0.0737, 0.1105, 0.7408], ["B", 0.8545, 0.393, 0.6716], ["O", 0.8137, 0.2702, 0.5413], ["O", 0.6167, 0.1287, 0.6465], ["O", 0.0207, 0.8351, 0.8924], ["B", 0.3035, 0.5053, 0.4488], ["O", 0.8061, 0.6303, 0.8863], ["B", 0.3662, 0.7834, 0.6734], ["H", 0.9974, 0.9699, 0.2262], ["H", 0.8769, 0.1188, 0.2353], ["H", 0.5337, 0.3544, 0.2316], ["H", 0.1587, 0.0364, 0.2281], ["H", 0.5387, 0.4044, 0.9038], ["H", 0.1766, 0.0696, 0.9152], ["H", 0.4728, 0.5012, 0.8533], ["H", 0.3758, 0.1063, 0.8812]]}, "structure_after_r2scan": {"lattice_angstrom": [[11.46, 0.0, 0.0], [-5.73, 9.924, 0.0], [0.0, 0.0, 28.429]], "sites_fractional": [["Mo", 0.0981, 0.6466, 0.0613], ["Se", 0.7651, 0.313, 0.0026], ["Se", 0.765, 0.3133, 0.1198], ["Mo", 0.2658, 0.9798, 0.0617], ["Se", 0.9315, 0.6456, 0.0028], ["Se", 0.9313, 0.6458, 0.12], ["Mo", 0.0985, 0.1475, 0.0621], ["Se", 0.7647, 0.8129, 0.0024], ["Se", 0.7633, 0.811, 0.1193], ["Mo", 0.2651, 0.48, 0.0613], ["Se", 0.9323, 0.1466, 0.0031], ["Se", 0.9314, 0.1471, 0.1201], ["Mo", 0.4317, 0.8128, 0.0611], ["Se", 0.0982, 0.48, 0.0028], ["Se", 0.0984, 0.4801, 0.1197], ["Mo", 0.431, 0.3127, 0.0617], ["Se", 0.0979, 0.9801, 0.0045], ["Se", 0.0973, 0.9783, 0.1198], ["Mo", 0.5975, 0.646, 0.0607], ["Se", 0.2647, 0.3127, 0.0031], ["Se", 0.2652, 0.3143, 0.1204], ["Mo", 0.7652, 0.9795, 0.0614], ["Se", 0.4309, 0.6463, 0.0024], ["Se", 0.432, 0.6463, 0.1196], ["Mo", 0.5984, 0.1467, 0.0612], ["Se", 0.2651, 0.8136, 0.0028], ["Se", 0.2653, 0.8125, 0.1197], ["Mo", 0.7651, 0.4795, 0.0613], ["Se", 0.4314, 0.1465, 0.0031], ["Se", 0.4323, 0.1466, 0.1202], ["Mo", 0.9301, 0.8113, 0.0613], ["Se", 0.5975, 0.4784, 0.0027], ["Se", 0.5984, 0.4803, 0.1196], ["Mo", 0.9316, 0.3132, 0.0613], ["Se", 0.5987, 0.98, 0.0027], ["Se", 0.5982, 0.98, 0.1196], ["O", 0.2069, 0.0955, 0.5733], ["O", 0.3526, 0.9523, 0.8113], ["O", 0.8865, 0.1834, 0.5931], ["O", 0.0842, 0.3419, 0.7752], ["B", 0.6389, 0.2519, 0.6445], ["O", 0.5873, 0.3754, 0.2555], ["O", 0.8596, 0.177, 0.7569], ["O", 0.8017, 0.0268, 0.5293], ["B", 0.8832, 0.7515, 0.8835], ["O", 0.0679, 0.8792, 0.3397], ["O", 0.9449, 0.9944, 0.337], ["O", 0.3407, 0.277, 0.6235], ["B", 0.8338, 0.1498, 0.5483], ["B", 0.9491, 0.3023, 0.775], ["O", 0.801, 0.4347, 0.5237], ["O", 0.3916, 0.7521, 0.2298], ["B", 0.7063, 0.8938, 0.7307], ["O", 0.7226, 0.8087, 0.3329], ["B", 0.6808, 0.4212, 0.4307], ["B", 0.1269, 0.5481, 0.2581], ["B", 0.1775, 0.862, 0.3435], ["B", 0.2074, 0.4284, 0.3823], ["B", 0.7418, 0.7984, 0.8316], ["B", 0.1901, 0.1848, 0.7339], ["B", 0.3038, 0.2277, 0.5791], ["O", 0.3061, 0.4956, 0.8011], ["B", 0.9462, 0.0577, 0.7039], ["O", 0.2407, 0.8104, 0.6927], ["O", 0.2409, 0.6867, 0.6281], ["B", 0.4141, 0.4874, 0.3419], ["O", 0.3624, 0.3172, 0.5433], ["O", 0.619, 0.5421, 0.7457], ["B", 0.4863, 0.0213, 0.6678], ["O", 0.1504, 0.0988, 0.2251], ["O", 0.8614, 0.9418, 0.2234], ["O", 0.1259, 0.5597, 0.5622], ["O", 0.8432, 0.2883, 0.3828], ["O", 0.4058, 0.3654, 0.351], ["O", 0.3001, 0.8998, 0.2418], ["O", 0.8228, 0.8322, 0.5318], ["B", 0.4213, 0.0122, 0.249], ["O", 0.5544, 0.2802, 0.8059], ["O", 0.1601, 0.736, 0.3399], ["B", 0.4893, 0.7721, 0.4387], ["O", 0.2226, 0.6221, 0.4857], ["O", 0.7635, 0.0813, 0.2373], ["B", 0.4897, 0.3306, 0.373], ["B", 0.59, 0.7293, 0.3214], ["O", 0.0492, 0.886, 0.5436], ["B", 0.0582, 0.9901, 0.328], ["B", 0.4091, 0.6016, 0.8249], ["O", 0.8721, 0.9695, 0.6002], ["O", 0.4945, 0.5806, 0.852], ["O", 0.6723, 0.8655, 0.83], ["O", 0.1609, 0.4583, 0.2412], ["B", 0.2854, 0.7722, 0.2352], ["O", 0.4374, 0.1386, 0.2496], ["O", 0.6117, 0.3367, 0.7257], ["B", 0.7521, 0.9543, 0.2292], ["O", 0.5112, 0.4257, 0.6757], ["B", 0.546, 0.8485, 0.8324], ["B", 0.8308, 0.9415, 0.554], ["B", 0.6613, 0.6724, 0.7571], ["O", 0.2544, 0.4205, 0.4261], ["O", 0.3107, 0.2556, 0.7409], ["B", 0.3424, 0.0799, 0.3779], ["O", 0.5343, 0.5937, 0.3293], ["O", 0.6787, 0.2333, 0.2459], ["O", 0.8285, 0.8266, 0.8684], ["O", 0.5405, 0.9581, 0.847], ["O", 0.741, 0.5303, 0.4606], ["O", 0.3644, 0.2601, 0.4619], ["O", 0.0724, 0.3682, 0.3769], ["O", 0.2134, 0.942, 0.7499], ["O", 0.648, 0.0959, 0.4129], ["O", 0.5399, 0.2708, 0.6267], ["B", 0.8716, 0.3713, 0.5153], ["B", 0.9007, 0.0912, 0.6199], ["O", 0.4588, 0.1981, 0.3697], ["B", 0.3773, 0.3483, 0.4972], ["O", 0.4152, 0.4783, 0.4857], ["O", 0.5811, 0.8628, 0.4086], ["O", 0.1271, 0.5262, 0.8252], ["O", 0.4446, 0.6403, 0.4283], ["O", 0.1699, 0.0585, 0.4893], ["O", 0.2391, 0.3073, 0.2638], ["O", 0.0142, 0.2276, 0.2679], ["O", 0.2604, 0.0604, 0.4161], ["O", 0.4309, 0.7302, 0.8216], ["B", 0.2673, 0.1279, 0.4564], ["B", 0.576, 0.4344, 0.7168], ["O", 0.4447, 0.0675, 0.8851], ["B", 0.9193, 0.795, 0.5314], ["O", 0.9978, 0.528, 0.3765], ["O", 0.3424, 0.7548, 0.5523], ["O", 0.9032, 0.3739, 0.8003], ["O", 0.445, 0.8089, 0.4777], ["B", 0.8258, 0.5179, 0.8688], ["O", 0.4093, 0.0403, 0.7006], ["O", 0.5344, 0.9995, 0.2537], ["O", 0.9531, 0.5529, 0.8548], ["O", 0.7235, 0.3888, 0.864], ["B", 0.9702, 0.3955, 0.3791], ["O", 0.4994, 0.3491, 0.8755], ["B", 0.7302, 0.233, 0.4095], ["B", 0.6086, 0.2656, 0.7651], ["B", 0.1148, 0.5402, 0.5144], ["O", 0.158, 0.6656, 0.2349], ["O", 0.9478, 0.1254, 0.6642], ["B", 0.3371, 0.7287, 0.5052], ["O", 0.8367, 0.9411, 0.7179], ["O", 0.9612, 0.4144, 0.7008], ["O", 0.6263, 0.7557, 0.7339], ["B", 0.1738, 0.4562, 0.7995], ["B", 0.8112, 0.9375, 0.3463], ["B", 0.0718, 0.6009, 0.3383], ["O", 0.6544, 0.9776, 0.739], ["B", 0.465, 0.3258, 0.643], ["B", 0.1866, 0.1684, 0.2672], ["O", 0.6987, 0.3132, 0.436], ["O", 0.6484, 0.1724, 0.7611], ["O", 0.8897, 0.6679, 0.5211], ["B", 0.4417, 0.9915, 0.8481], ["B", 0.2891, 0.9317, 0.7153], ["B", 0.81, 0.5454, 0.5014], ["O", 0.1969, 0.0468, 0.8951], ["B", 0.2339, 0.9409, 0.7971], ["O", 0.3064, 0.9694, 0.35], ["O", 0.4379, 0.9, 0.6452], ["O", 0.1673, 0.1023, 0.3089], ["O", 0.5996, 0.4267, 0.3966], ["B", 0.9924, 0.4831, 0.8265], ["O", 0.0602, 0.5232, 0.3], ["O", 0.5157, 0.7774, 0.2995], ["B", 0.1139, 0.9278, 0.8731], ["O", 0.9993, 0.44, 0.4955], ["O", 0.2961, 0.4913, 0.3461], ["B", 0.7214, 0.1121, 0.7526], ["O", 0.6284, 0.8412, 0.226], ["B", 0.6613, 0.1066, 0.2456], ["B", 0.2385, 0.6682, 0.5813], ["B", 0.5133, 0.8009, 0.2521], ["O", 0.1304, 0.918, 0.8262], ["O", 0.7717, 0.3571, 0.6434], ["O", 0.7733, 0.02, 0.3684], ["O", 0.7426, 0.7181, 0.7963], ["B", 0.1438, 0.0162, 0.5349], ["B", 0.1362, 0.3353, 0.2577], ["B", 0.5935, 0.3382, 0.8488], ["B", 0.5672, 0.2501, 0.2504], ["B", 0.6674, 0.9939, 0.3969], ["O", 0.0626, 0.0975, 0.7289], ["B", 0.8702, 0.3843, 0.6727], ["O", 0.8128, 0.2363, 0.5227], ["O", 0.6125, 0.1259, 0.6564], ["O", 0.0153, 0.8184, 0.8969], ["B", 0.3717, 0.5145, 0.4466], ["O", 0.8021, 0.6144, 0.8873], ["B", 0.3088, 0.7986, 0.6553], ["H", 0.9519, 0.0188, 0.2235], ["H", 0.927, 0.2083, 0.2559], ["H", 0.5045, 0.3779, 0.2576], ["H", 0.1603, 0.0196, 0.2245], ["H", 0.5358, 0.3883, 0.9059], ["H", 0.1737, 0.0441, 0.9281], ["H", 0.474, 0.4874, 0.8532], ["H", 0.3711, 0.0864, 0.8859]]}, "definitions": "The barrier for holes is the channel's valence edge less the insulator's, and that for electrons is the insulator's conduction edge less the channel's. By our own rule, the glass's valence edge passes over one filled level for every 20 anions, which in oxides usually puts it 0.2 to 0.7 eV under the highest, and with nitrogen can put it further. Its conduction edge passes over up to as many empty levels that are spread over fewer than ten atoms.", "run_times": ["r²SCAN and HSE06 on the channel in our DFT code, 2 runs (3 to 12 atoms): 10 to 58 s each on 16 vCPUs (AMD EPYC).", "melt, quench and vibrations of the glass with PET-MAD, 6 runs (130 atoms): 1,594 to 1,760 s each on 4 vCPUs (Intel Xeon).", "r²SCAN relaxation of the glass in our DFT code, 6 runs (130 atoms): 505 to 1,236 s each on 16 vCPUs (AMD EPYC, Intel Xeon).", "levels of the glass in our DFT code, once with HSE06 and twice with dielectric-dependent PBE0, 6 runs (130 atoms): 222 to 370 s each on 16 vCPUs (AMD EPYC, Intel Xeon).", "melt and quench of the film with PET-MAD, 16 runs (167 atoms): 1,559 to 3,298 s each on 4 vCPUs (AMD EPYC, Intel Xeon).", "relaxation of the sheet on the film with PET-MAD and D3, 16 runs (203 atoms): 794 to 1,612 s each on 4 vCPUs (AMD EPYC).", "r²SCAN+rVV10 relaxation of the stack in our DFT code, 16 runs (203 atoms): 76 to 154 s each on 16 vCPUs (AMD EPYC, Intel Xeon)."]}